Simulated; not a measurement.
{"formula": "Hf4InGeC2", "space_group": "P-6m2", "property": "plasma frequency and Fermi velocity", "method": {"name": "r²SCAN", "program": "The DFT code and BoltzTraP2 26.3.1", "known_error": "In our tests on 28 metals, its plasma frequencies missed the measured ones by 13% in the median and were mostly too high, most of all in the magnets Fe and FeSn, at 1.7 and 2.6 times the measured."}, "notes": ["BoltzTraP2 interpolated the bands from 320 irreducible k-points. The sums over the Fermi surface are at 300 K, without spin–orbit coupling. The plasma frequency is Drude's, unscreened. All electrons are taken to have one mean free path λ, which isn't calculated. Correlations that make electrons heavier are left out."], "values": {"plasma_frequency_eV": 4.21, "rms_fermi_velocity_1e5_m_per_s": 5.77, "resistivity_times_mean_free_path_1e-16_ohm_m2": 16.9, "lowest_plasma_frequency_eV": 2.97, "highest_plasma_frequency_eV": 4.7, "resistivity_times_mean_free_path_along_best_axis_1e-16_ohm_m2": 14.2, "resistivity_times_mean_free_path_along_worst_axis_1e-16_ohm_m2": 27.8}, "structure": {"cell": {"a": 3.307, "c": 14.121}, "sites": [["Hf", "2g", 0, 0, 0.3494], ["Hf", "2h", "1/3", "2/3", 0.1752], ["In", "1a", 0, 0, 0], ["Ge", "1d", "1/3", "2/3", 0.5], ["C", "2i", "2/3", "1/3", 0.2614]], "relaxed_in": "r²SCAN", "starting_structure": "a calculated one from the Open Quantum Materials Database"}, "ground_state": {"method": "r²SCAN", "program": "dft", "energy_above_hull_meV_per_atom": 32, "magnetic_order": "none"}, "notes_on_the_results": {"notes": ["The plasma frequency is 4.70 eV in the ab plane and 2.97 along c, with a root mean square of 4.21. On their own k-mesh, these sums have 0.34 states per eV and atom at the Fermi level.", "The resistivity times λ is 14.2 × 10⁻¹⁶ Ω m² in the ab plane and 27.8 along c, with a harmonic mean of 16.9."]}, "run_times": {"this_property": ["r²SCAN single point with band energies, 2 runs (8 atoms, 432 k-points): 23 s (bands at 72 k-points) and 32 s (bands at 132 k-points) on 4 vCPUs (AMD EPYC).", "r²SCAN single point with band energies, 3 runs (8 atoms, 432 k-points, bands at 320 k-points): 18 to 27 s each on 16 vCPUs (AMD EPYC), summing to 66 s.", "BoltzTraP2, band interpolation and Boltzmann transport, 3 runs (8 atoms): from 6 s (6 bands, 72 irreducible k-points) to 9 s (6 bands, 320 irreducible k-points) on 4 vCPUs (AMD EPYC), summing to 22 s.", "Together these used 23 vCPU-minutes."]}}